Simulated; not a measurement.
{"material": "amorphous Si₇₉Ti₂₁ oxide", "nominal_atomic_percent": {"O": 66.67, "Si": 26.33, "Ti": 7.0}, "how_its_cells_were_made": "The learned potential PET-MAD-S 1.6 cooled 6 melts of about 100 atoms (starting temperature 4000 to 4500 K) at 87 to 98 K/ps, with its pressure corrected to DFT's, to 45% of their starting temperature, and then to 300 K in a few ps. VASP, in r²SCAN+rVV10 without spin, then relaxed each glass's atoms and volume at 0 K. Springs kept the hot anions from pairing. So fast a quench leaves more disorder than a real glass has, and the composition may really crystallise or unmix.", "cells": 6, "density": {"method": "The volume that VASP's r²SCAN+rVV10 gave after the learned potential's quench.", "known_error": "It was 4% from the measured density (root mean square) in 45 oxide glasses and dense films.", "caution": "Some of these results are doubtful; see the notes after them.", "g_per_cm3": 2.42, "notes_on_the_results": {"caution": ["In cell 4, 9.5% of the volume lies over 2.2 Å from any atom, where another cell of this glass has 3%. Such holes can put the density, the conductivity and the dielectric constants far under a dense film's."]}}, "thermal_conductivity": {"method": "Calculated by the harmonic theory of Allen and Feldman, in r²SCAN+rVV10 without spin, by our plane-wave PAW DFT code. That relaxed each cell's atoms again at its volume, to 0.003 eV/Å, and found its force constants by perturbation theory, at 500 eV and Γ. They were interpolated to 4×4×4 wavevectors, with the long-ranged forces of the Born charges. A mode's diffusivity sums its couplings to the others by the heat flux, and we gave that sum's delta function a Gaussian's standard deviation of 1.4 to 1.5 meV, which is four spacings of the lower half of the modes. The modes have Bose–Einstein statistics, and the structure is frozen at every temperature. Anharmonicity, the long free paths of sound waves, any electrons' heat and a film's interfaces are left out.", "known_error": "It usually reads low, and it failed its check on films. For about 55 bulk oxide glasses at room temperature, it gave a median 0.8 of the measured value, and 0.65 to 1.1 for eight in ten. About a quarter of those were measured as diffusivities, which we multiplied by our own heat capacities. For 19 oxide and nitride films the median was 0.8 too, but that range was 0.5 to 1.6, and it predicted the changes between one laboratory's films no better than assuming none. In–Zn and In–Ga–Zn oxides read 0.45 to 0.75, and no oxide of Hf or Zr could be checked. Other temperatures are nearly unchecked, and the cold values can be much lower still, as Si₃N₄'s was at 100 K.", "numerical_tests": "In tests on three to fourteen oxide cells each, other k-points, a higher cutoff or HSE06 moved the value at 300 K by under 2%. Twice the atoms moved Al₂O₃'s by 2%, and SiO₂'s by −1 ± 8%. VASP's force constants, with our own sum, agreed within 3% in two cells.", "cautions": ["Some of these results are doubtful; see the notes after them."], "at_300_k_w_per_m_k": 0.889, "its_standard_error_over_the_cells": 0.02, "by_cell_at_300_k_w_per_m_k": {"1": 0.939, "2": 0.899, "3": 0.944, "4": 0.9, "5": 0.799, "6": 0.852}, "thermal_diffusivity_at_300_k_mm2_per_s": 0.515, "by_temperature_w_per_m_k": {"100 K": 0.462, "150 K": 0.63, "200 K": 0.744, "250 K": 0.827, "300 K": 0.889, "400 K": 0.974, "500 K": 1.03, "600 K": 1.06}, "notes_on_the_results": {"cautions": ["In cells 4 and 5, some interpolated modes away from Γ are imaginary, and are left out."]}}, "minimum_thermal_conductivity": {"method": "Cahill and Pohl's formula, for comparison, with the speeds of sound from Voigt's averages of VASP's r²SCAN+rVV10 elastic constants. For those a learned potential proposed how the ions follow a strain.", "known_error": "For about 75 oxides and nitrides, the value at 300 K was a median 1.0 times the measured one, and 0.7 to 1.6 for eight in ten. Such cells' Young's moduli average about a fifth under the measured ones, so the speeds are probably a tenth low.", "longitudinal_and_transverse_speeds_km_per_s": [5.36, 3.21], "at_300_k_w_per_m_k": 0.97, "at_high_temperature_w_per_m_k": 1.1}, "thermodynamics": {"method": "Our harmonic sums over the same r²SCAN+rVV10 modes of our DFT code, at constant volume.", "known_error": "They weren't checked against measurements. They leave out anharmonicity, expansion, the glass transition and the configurational entropy.", "heat_capacity_j_per_g_k": {"100 K": 0.264, "150 K": 0.409, "200 K": 0.53, "250 K": 0.631, "300 K": 0.715, "400 K": 0.843, "500 K": 0.928, "600 K": 0.986}, "vibrational_entropy_at_300_k_j_per_k_and_mole_of_atoms": 15.1, "zero_point_energy_mev_per_atom": 98.8}, "vibrations": {"method": "Our sums over the same harmonic r²SCAN+rVV10 modes and Allen–Feldman diffusivities of our DFT code, with the cells pooled. A participation ratio is 1 where all atoms share a mode's energy equally.", "known_error": "They weren't checked against measurements. In four cells of various glasses, VASP's wavenumbers agreed within about 5 cm⁻¹ (root mean square). So small a cell describes the lowest band poorly, and overstates a localised mode's participation ratio.", "columns": ["per cent of the modes", "their mean diffusivity in mm²/s", "per cent of the conductivity at 300 K", "their mean participation ratio at Γ", "per cent of the infrared intensity at Γ, by the Born charges of every cell"], "by_wavenumber_per_cm": {"0 to 100": [6.9, 0.917, 19.8, 0.48, 0.1], "100 to 200": [12.0, 0.783, 28.4, 0.51, 0.4], "200 to 300": [12.6, 0.592, 21.0, 0.47, 1.2], "300 to 400": [13.5, 0.403, 13.7, 0.47, 5.0], "400 to 500": [11.0, 0.287, 6.9, 0.42, 10.1], "500 to 600": [5.7, 0.276, 2.9, 0.39, 3.2], "600 to 700": [5.7, 0.27, 2.3, 0.31, 6.4], "700 to 800": [7.1, 0.237, 2.0, 0.26, 8.4], "800 to 900": [5.9, 0.138, 0.8, 0.18, 10.9], "900 to 1000": [4.7, 0.173, 0.6, 0.14, 20.0], "1000 to 1100": [7.0, 0.204, 0.7, 0.2, 23.7], "1100 to 1200": [6.1, 0.271, 0.7, 0.19, 8.6], "1200 to 1300": [1.7, 0.193, 0.1, 0.08, 2.1]}}, "dielectric_response": {"method": "Perturbation theory in r²SCAN+rVV10 by our DFT code, on a shifted 2×2×2 mesh, with the ions' part from the harmonic modes at Γ. One soft mode can dominate that part in a cell, so these are medians over every cell.", "known_error": "These weren't themselves checked against measurements. In 356 oxide cells both constants were a median 2% above those of a method in VASP, whose static constant erred by about 25% against measured oxides. That one was 1.6 to 1.8 times too high for five of nine films with much La or Zr, and only 0.4 to 0.6 of the four highest measured constants, those of Nb₂O₅, SrTa₂O₆, LaLuO₃ and a bismuth borate.", "electronic_dielectric_constant": 2.51, "static_dielectric_constant": 4.91, "mean_born_charges_e": {"O": -1.75, "Si": 3.43, "Ti": 3.8}}, "run_times": ["r²SCAN+rVV10 relaxation, perturbation theory with a field and Allen–Feldman sums in our DFT code, 6 runs (99 to 102 atoms): 419 to 845 s each on 16 vCPUs (AMD EPYC)."]}